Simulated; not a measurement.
{"formula": "Na2ZnSi3O8", "space_group": "P2_1", "property": "relaxed structure and formation energy", "method": {"name": "r²SCAN", "program": "dft", "known_error": "On oxides and halides in our tests, it missed measured formation enthalpies by 0.07 eV per atom and volumes by 1% on average. Its competing phases and elements may have used one too. Put on one zero, their energies agreed within 0.13 meV per atom in nine of ten, but about one magnetic run in fifty ended in another state."}, "notes": ["A learned potential took the relaxation's first steps, and DFT finished it. No distortion of lower symmetry was looked for, except any that an order of spins or orbitals brings, so the crystal may be unstable against one.", "The hull is built from a list of measured and predicted phases of these elements, in the same method. Most of those were relaxed by a learned potential and then loosely by DFT, which in a few left the potential's cell as it was.", "A label such as Na1 counts that element's sites, in the structure's order.", "The formation energy is relative to bcc Na, hcp Zn, diamond Si and O₂ molecules.", "Our list of phases has no other structure of this formula, so none was compared.", "The gap in r²SCAN is typically 20 to 30% too narrow, by our tests."], "structure": {"cell": {"a": 6.39, "b": 8.585, "c": 6.645, "beta": 103.78}, "sites": [["Na", "2a", 0.0895, 0, 0.4703], ["Na", "2a", 0.3309, 0.4392, 0.2181], ["Zn", "2a", 0.4662, 0.6284, 0.6056], ["Si", "2a", 0.0898, 0.1351, 0.9877], ["Si", "2a", 0.2528, 0.8174, 0.8956], ["Si", "2a", 0.3512, 0.3004, 0.7329], ["O", "2a", 0.0788, 0.9603, 0.8857], ["O", "2a", 0.1311, 0.2592, 0.8143], ["O", "2a", 0.1579, 0.6646, 0.9921], ["O", "2a", 0.2499, 0.1509, 0.2082], ["O", "2a", 0.2852, 0.7932, 0.6677], ["O", "2a", 0.2918, 0.4407, 0.5695], ["O", "2a", 0.4348, 0.1433, 0.6493], ["O", "2a", 0.4785, 0.8652, 0.0553]], "relaxed_in": "r²SCAN", "before_relaxation": {"source": "a measured one from the Crystallography Open Database", "space_group": "P2_1", "cell": {"a": 6.411, "b": 8.629, "c": 6.66, "beta": 103.7}, "sites": [["Na", "2a", 0.0847, 0, 0.4673], ["Na", "2a", 0.3297, 0.4427, 0.2155], ["Zn", "2a", 0.4646, 0.6336, 0.607], ["Si", "2a", 0.0933, 0.1373, 0.9873], ["Si", "2a", 0.2492, 0.8196, 0.8962], ["Si", "2a", 0.356, 0.3018, 0.734], ["O", "2a", 0.0798, 0.9626, 0.8874], ["O", "2a", 0.137, 0.2591, 0.8152], ["O", "2a", 0.1524, 0.6689, 0.993], ["O", "2a", 0.2522, 0.1517, 0.2065], ["O", "2a", 0.2817, 0.7934, 0.6691], ["O", "2a", 0.2965, 0.4412, 0.5729], ["O", "2a", 0.4394, 0.1467, 0.6491], ["O", "2a", 0.4755, 0.8655, 0.0546]]}}, "values": {"formation_energy_eV_per_atom": -2.651, "energy_above_hull_meV_per_atom": 0, "cohesive_energy_eV_per_atom": 5.53, "band_gap_eV": 4.69, "gap_is_direct": true, "least_direct_gap_eV": 4.69, "density_g_per_cm3": 3.04, "volume_Å3_per_atom": 12.64, "magnetic_order": "none", "dimensions_of_bonding": 3, "is_polar": true, "nearest_neighbours_Å": {"Si–O": 1.58, "Zn–O": 1.93, "Na–O": 2.34}, "neighbours": {"Na1": "7 O at 2.38 to 3.16 Å [2 more O at 3.41 to 3.44 Å]", "Na2": "7 O at 2.34 to 2.70 Å [1 more O at 3.10 Å]", "Zn": "4 O (1 at 1.93, 1 at 1.94 and 2 at 1.95 Å) [ZnO₄ tetrahedron, angles 96 to 126°]", "Si1, Si2 and Si3": "4 O at 1.58 to 1.66 Å [SiO₄ tetrahedron, angles 103 to 116°]", "O1": "2 Si at 1.64 and 1.65 Å (135° apart) and 2 Na at 2.55 and 2.80 Å", "O2": "2 Si at 1.64 and 1.66 Å (131° apart) and 3 Na (1 at 2.93, 1 at 3.10 and 1 at 3.16 Å)", "O3 and O8": "2 Si at 1.63 to 1.66 Å (128 to 140° apart) and 1 Na at 2.50 to 2.54 Å", "O4, O6 and O7": "1 Si at 1.58 to 1.61 Å, 1 Zn at 1.94 to 1.95 Å (Si–O–Zn 120 to 152°) and 2 Na at 2.34 to 2.57 Å", "O5": "1 Si at 1.59 Å, 1 Zn at 1.93 Å (Si–O–Zn 121°) and 2 Na at 2.38 and 2.70 Å"}, "shortest_distances_of_other_pairs_Å": {"Si–Si": 2.94, "Na–Zn": 2.99, "Zn–Si": 3.08, "Na–Si": 3.11, "Na–Na": 3.8}, "lowest_mixture_of_other_formulas": [{"formula": "Na2ZnSi2O6", "space_group": "Fdd2", "share_of_atoms": 0.786, "formation_energy_eV_per_atom": -2.545, "structure_is_from": "the Materials Project"}, {"formula": "SiO2", "space_group": "P3_221", "share_of_atoms": 0.214, "formation_energy_eV_per_atom": -3.021, "structure_is_from": "the Materials Project"}], "energy_above_that_mixture_meV_per_atom": -4}, "measured": ["Measured at an unlisted temperature: a = 6.411 Å, b = 8.629 Å, c = 6.660 Å and β = 103.70° (Hesse et al., Acta Crystallographica B 33, 1333, 1977; COD 2106207). The relaxed volume is 1.1% smaller. In the measured cell, the relaxed fractional coordinates put every atom within 0.05 Å of its measured place.", "Measured: density 2.94 g/cm³ (monoclinic, single crystal).", "Measured: volume 12.78 Å³/atom (diffraction).", "Measured: volume 12.84 Å³/atom (diffraction)."], "notes_on_the_results": {"notes": ["Through its 7 O, Na1 shares edges with 2 Na, 1 Zn and 4 Si, and corners with 3 Na, 2 Zn and 2 Si. Through its 7 O, Na2 shares edges with 2 Na, 2 Zn and 2 Si, and corners with 1 Na and 6 Si. Through its 4 O, Zn shares edges with 3 Na, and corners with 2 Na and 4 Si. Through its 4 O, Si1 shares edges with 2 Na, and corners with 3 Na, 1 Zn and 3 Si (Si–O–Si 128 to 135°). Through its 4 O, Si2 shares edges with 2 Na, and corners with 2 Na, 1 Zn and 3 Si (Si–O–Si 128 to 140°). Through its 4 O, Si3 shares edges with 2 Na, and corners with 3 Na, 2 Zn and 2 Si (Si–O–Si 131 to 140°).", "The relaxed crystal is itself among the listed phases, one from the Materials Project, and the Materials Project or the COD lists a sample in its space group.", "No moments survive from a start with parallel spins.", "The band gap is direct, at Γ."]}, "run_times": {"relaxation_and_ground_state": ["The learned potential PET-MAD, first guess at the structure, which DFT may not use (28 atoms): 13 s on 4 vCPUs (Intel Xeon).", "r²SCAN single point, 2 runs (28 atoms): 14 s (36 k-points, spin-polarised) and 22 s (120 k-points) on 16 vCPUs (AMD EPYC).", "r²SCAN relaxation (28 atoms, 36 k-points, 5 steps): 14 s on 16 vCPUs (AMD EPYC).", "r²SCAN single point with band energies (28 atoms, 36 k-points, bands at 86 k-points): 24 s on 16 vCPUs (AMD EPYC).", "r²SCAN single point with band energies (28 atoms, 36 k-points, bands at 5 k-points): 30 s on 4 vCPUs (AMD EPYC).", "Together these used 23 vCPU-minutes."]}}